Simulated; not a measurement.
{"formula": "Ba4O3", "space_group": "P-43m", "property": "point defect", "of": {"defect": "F on O's site"}, "method": {"name": "DD-RSH-CAM supercell at one k-point, with the atoms held where r²SCAN+rVV10 left them after a search in PBEsol, and corrected for its size", "program": "VASP 6.6.1, with our DFT code for the band gap and the permittivities, our DFT code for the step to the valence-band top, and pydefect 0.10.1 for the correction", "known_error": "Seventeen donors' levels were 0.19 eV from measured ones on average, but the six deeper than 0.1 eV were 0.4 off and the worst 1.7. Any check of this hybrid's levels against measurement, here or in the notes, used r²SCAN's step from the supercell's highest filled level to the valence-band top. None was repeated with the hybrid's own step, which is used here. That step is calculated in our DFT code, and is taken to be the same in VASP."}, "notes": ["Charges from +1 to −3 were calculated, in a supercell of 56 atoms whose images lie 12.1 Å apart. There, at one mean-value k-point, away from Γ, VASP relaxed 19 defect structures with PBEsol, and then, with r²SCAN+rVV10, the best at each charge that the defect held. A relaxation stops, often at its first step in the second functional, once it is predicted to gain under 4 meV more in the first or 8 meV in the second, and that gain is counted. One that runs out of steps may have up to 50 meV left. The size correction (after Kumagai and Oba) uses a static permittivity of 18.0, from our DFT code's perturbation theory with r²SCAN. That functional gives this crystal a direct gap of only 0.55 eV, so the permittivity is a rough one, from a coarse k-mesh that avoids the points of high symmetry.", "Only the nearest neighbours are listed, so longer bonds may be left out.", "In our tests on nine oxides of Zn, Cd or main-group metals, DD-RSH-CAM's gap was always wider than the measured one, by 0.7 eV on average. So this gap may be too wide, and levels may lie nearer one edge or both than is given."], "caution": "Some of these results are doubtful; see the notes after them.", "values": {"host_band_gap_eV": 0.44, "stable_charges": [1, 0], "transition_levels": [{"charges": "+1/0", "above_valence_band_eV": 0.37, "below_conduction_band_eV": 0.07}]}, "structure": {"cell": {"a": 6.029}, "sites": [["Ba", "4e", 0.2673, 0.2673, 0.2673], ["O", "3c", 0, 0.5, 0.5]], "relaxed_in": "r²SCAN+rVV10", "starting_structure": "a calculated one from the Alexandria database"}, "ground_state": {"method": "r²SCAN+rVV10", "program": "our DFT code", "energy_above_hull_meV_per_atom": 123, "magnetic_order": "none"}, "notes_on_the_results": {"notes": ["Those differ slightly, which adds to the error of any difference between the runs, and can by itself fail a check.", "VASP then ran DD-RSH-CAM on four of the defect's structures and on the perfect cell, with the atoms held. Those are the states that were stable in r²SCAN or might become so, and the hybrid hasn't tested any other charge. The valence-band top is the perfect cell's highest level, moved by DD-RSH-CAM's own step from its k-point to the true top, and the gap of 0.4 eV is DD-RSH-CAM's by our DFT code. The step from the perfect cell's highest filled level to the valence-band top is 0.29 eV, by two DD-RSH-CAM runs in our DFT code on r²SCAN+rVV10's structures: the perfect supercell at its one k-point, and the crystal's own cell on a k-mesh. Having only one k-point shifts that level, usually downwards through the exact exchange, and counting the step from it cancels that error. DD-RSH-CAM's share of exact exchange falls from 100% at short range to 6% at long range, which is the inverse of the crystal's electronic permittivity, and is half way between at 0.5 Å.", "As the Fermi level rises through the gap, the defect's charge goes from +1 to 0. (+1/0) lies 0.37 eV above the valence-band top and 0.07 eV below the conduction-band bottom. No negative state was found to be stable in the gap (though the crossing (0/−1) lies only 0.04 eV inside the conduction band).", "Counting from the valence-band top, the study from r²SCAN+rVV10's energies, in HSE06's gap of 0.5 eV, has (+1/0) at 0.20 eV; (0/−1) at 0.35 eV. That puts (+1/0) 0.25 eV and (0/−1) 0.10 eV below HSE06's conduction-band bottom. That study's figures are by VASP.", "At a charge of +1, it has 4 Ba at 2.67 Å, where O had 4 Ba at 2.56 Å. At a charge of 0, with one unpaired electron, it has 4 Ba at 2.58 to 2.81 Å, where O had 4 Ba at 2.56 Å.", "The remaining notes are on the crystal's structure and ground state.", "Another structure of this formula, one from Alexandria in space group R-3m, lies 79 meV per atom below the crystal.", "In r²SCAN+rVV10, a gap as narrow as this crystal's is often half the real one, or less."]}, "run_times": {"this_property": ["Our DFT code, r²SCAN DFPT permittivity and Born charges with their ground state (7 atoms, 256 k-points, 11×11×11 k-mesh for the density and further k-points of its own for the field's response): 38 s on 16 vCPUs (AMD EPYC).", "Our DFT code, RPA@r²SCAN dielectric matrix at one q-point with its ground state (7 atoms, 4 k-points, 914 empty bands, 150 eV screening cutoff): 15 s on 16 vCPUs (Intel Xeon).", "Our DFT code, DD-RSH-CAM single point (7 atoms, 5×5×5 k-mesh): 27 s on 16 vCPUs (Intel Xeon).", "Our DFT code, DD-RSH-CAM's screened stand-in single point with band energies (7 atoms, 5×5×5 k-mesh, bands at 3 k-points): 2.2 min on 16 vCPUs (Intel Xeon).", "Our DFT code, r²SCAN single point, 2 runs (7 atoms): 7 s (54 k-points) and 9 s (256 k-points) on 4 vCPUs (AMD EPYC).", "Our DFT code, r²SCAN single point with band energies, 3 runs (7 atoms, 5×5×5 k-mesh): from 8 s (bands at 10 k-points) to 16 s (bands at 28 k-points) on 4 vCPUs (AMD EPYC), summing to 38 s.", "Our DFT code, HSE06 single point with band energies (7 atoms, 5×5×5 k-mesh, bands at 3 k-points): 62 s on 16 vCPUs (Intel Xeon).", "Our DFT code, r²SCAN single point with band energies (7 atoms, 5×5×5 k-mesh, bands at 4 k-points): 5 s on 4 vCPUs (Intel Xeon).", "Our DFT code, r²SCAN DFPT permittivity and Born charges with their ground state (7 atoms, 54 k-points): 60 s on 4 vCPUs (Intel Xeon).", "Our DFT code, r²SCAN DFPT Γ-point phonons with their ground state (7 atoms, 54 k-points): 5.2 min on 4 vCPUs (Intel Xeon).", "pydefect, finite-size charge corrections, 22 runs: 2 to 3 s each on 4 vCPUs, summing to 52 s.", "Our DFT code, DD-RSH-CAM single point of the perfect supercell for the step to the valence-band top (56 atoms, 1 k-point): 86 s on 16 vCPUs (Intel Xeon).", "Our DFT code, DD-RSH-CAM single point with band edges for the step to the valence-band top (7 atoms, 64 k-points): 37 s on 16 vCPUs (Intel Xeon).", "Its runs, timed or not, include those on the perfect crystal, and the semilocal search for the defect's structures."]}}